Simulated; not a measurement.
{"formula": "Sr2ZnFeO6", "space_group": "Fm-3m", "property": "band gap", "method": {"name": "HSE06, without phonons or spin–orbit coupling", "program": "dft", "known_error": "In our tests HSE06 and r²SCAN disagreed on which magnets are half-metals, as on Co₂MnSi and Co₂FeSi, and we have no test of one spin's gap against measurement."}, "notes": ["HSE06 exaggerates a metal's splitting of the spins, and can make a half-metal of one that really has no such gap, or no moments.", "The calculation keeps the crystal's symmetry, so it could miss a gap that needs orbitals or charges to order, or atoms to pair.", "The remaining notes are on the crystal's structure and ground state.", "r²SCAN+U can choose the wrong magnetic order, or give one to a crystal that really has none."], "caution": "The crystal's structure or ground state is in some doubt; see the notes after the results.", "structure": {"cell": {"a": 7.744}, "sites": [["Sr", "8c", 0.25, 0.25, 0.25], ["Zn", "4a", 0, 0, 0], ["Fe", "4b", 0.5, 0.5, 0.5], ["O", "24e", 0.2609, 0, 0]], "relaxed_in": "r²SCAN+U (U = 2.5 eV on Fe)", "starting_structure": "a calculated one from the Open Quantum Materials Database"}, "values": {"band_gap_eV": 0.0, "gap_of_one_spin_eV": 1.23, "sizes_of_the_largest_moments_within_atomic_spheres_μB": {"Fe": 2.63, "O": 0.18}}, "ground_state": {"method": "r²SCAN+U", "program": "dft", "energy_above_hull_meV_per_atom": 79, "band_gap_eV": 0.0, "magnetic_order": "ferromagnetic"}, "notes_on_the_results": {"notes": ["It is a half-metal in HSE06: the majority spin has a gap of 1.23 eV, with the Fermi level about 0.3 eV above the gap's lower edge.", "In r²SCAN+U it is a half-metal too.", "The remaining notes are on the crystal's structure and ground state.", "The Fe ions lie on a symmetry axis and, by a rough count from the net moment, may have their d level partly filled. Uniform strains that split it led to no clearly lower state, but no run started from a Jahn–Teller distortion that alternates from ion to ion. So r²SCAN+U could have missed a gap that needs such a distortion, or an order of the orbitals or charges.", "The crystal comes out as a metal with its U, which suits insulators: a U favours moments, and an order of charges or orbitals that would open a gap can be missed."]}, "run_times": {"this_property": ["HSE06 single point with band energies, 2 runs (10 atoms, 5×5×5 k-mesh, bands at 5 k-points, spin-polarised): 27 to 34 s each on 16 vCPUs (AMD EPYC).", "PBEsol+U single point, 6 runs (10 atoms, 3×3×3 k-mesh, spin-polarised): 5 to 7 s each on 4 vCPUs (AMD EPYC), summing to 38 s.", "PBEsol+U search for the lowest filling of the orbitals (10 atoms, 3×3×3 k-mesh, spin-polarised, light settings): 12 s on 4 vCPUs (AMD EPYC).", "Together these used 20 vCPU-minutes."]}}